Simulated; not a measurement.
{"formula": "Y3Mg3Ag2Au", "space_group": "P-62m", "property": "Bader charges", "method": {"name": "r²SCAN, with Bader's analysis of the density", "program": "our DFT code", "known_error": "In our tests on over 100 crystals, our DFT code's and VASP's mean charges of an element differed by 0.01 e in the median, and by about 0.3 e at most, in perchlorates, where our DFT code's match a calculation with all the electrons."}, "notes": ["A Bader charge is not an oxidation state: in a salt it's usually smaller, and in an alloy it also counts how the atoms share the space.", "Our own script averages the atoms' charges, and gives any maximum of the density on a bond between two like atoms of a non-metal or metalloid to those atoms.", "Electrons between the atoms, as in an electride, count as an atom's unless the density has a maximum there.", "The values leave out spin–orbit coupling."], "structure": {"cell": {"a": 7.569, "c": 4.215}, "sites": [["Y", "3f", 0.4083, 0, 0], ["Mg", "3g", 0.7578, 0, 0.5], ["Ag", "2d", "1/3", "2/3", 0.5], ["Au", "1a", 0, 0, 0]], "relaxed_in": "r²SCAN", "starting_structure": "a calculated one from the Open Quantum Materials Database"}, "values": {"mean_charges_e": {"Y": 1.58, "Mg": 1.31, "Ag": -2.62, "Au": -3.42}, "mean_basin_volumes_Å3": {"Y": 18.3, "Mg": 8.8, "Ag": 40.8, "Au": 46.4}}, "ground_state": {"method": "r²SCAN", "program": "our DFT code", "energy_above_hull_meV_per_atom": 11, "magnetic_order": "none"}, "run_times": {"this_property": ["Our DFT code, r²SCAN single point with Bader charges (9 atoms, 588 k-points): 38 s on 4 vCPUs (AMD EPYC)."]}}